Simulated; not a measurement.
{"formula": "V2Co21B6", "space_group": "Fm-3m", "property": "orbital make-up of the electronic states", "method": {"name": "r²SCAN, with Löwdin's projections of the states", "program": "our DFT code", "known_error": "In our tests on 61 crystals, our DFT code and VASP agreed within 0.05 eV on a centre and 1 point on a share nine times in ten, but another choice of orbitals often changes a share by 10 to 60% of itself, and typically moves a centre by 0.1 eV, or by 0.3 for an early metal's d and 0.7 for a metal's p."}, "notes": ["Our DFT code projects the states on free atoms' orbitals, made orthogonal by Löwdin's method, and our own script averages over energy, so counts and shares are approximate.", "A shell's centre is the mean energy of the middle 80% of its filled states, over all its element's atoms, and its marks are the means around their 10% and 90% points. Its count includes its share of the bonds, so a formally empty shell has one too.", "Energies are from the Fermi level, and states are counted down to −12 eV, or −17 for V 3d and B 2p. A shell may have gaps between its marks, so its centre is a mean and needn't be a level. Weight in a distant band can pull a mark far out, and the centre too.", "Densities of states are of both spins, and are converged to about 5%, except beside narrow peaks and in dips. Those at the Fermi level are averaged over about 0.1 eV, so beside a steep edge they take in its tail.", "The rest of the states lies in shells that aren't named, such as most elements' outer s, or in no orbital, as between the atoms. Most metals' empty p shells aren't projected on, so their neighbours' counts and shares take in part of that weight.", "The remaining notes are on the crystal's structure and ground state.", "r²SCAN puts the magnetic metals Cr, Fe and Co too low in energy beside many of their compounds, so one that has been made can seem unstable, most of all where that element is among its competing phases.", "r²SCAN can give a metal moments that are too large, or that the real one lacks, and can choose the wrong order."], "values": {"filled_shells": {"V 3d": {"electrons_per_atom": 3.9, "centre_eV": -2.59, "lower_mark_eV": -4.5, "upper_mark_eV": -0.7}, "Co 3d": {"electrons_per_atom": 7.8, "centre_eV": -2.65, "lower_mark_eV": -4.9, "upper_mark_eV": -0.7}, "B 2p": {"electrons_per_atom": 2.9, "centre_eV": -4.76, "lower_mark_eV": -6.9, "upper_mark_eV": -1.9}}, "states_at_the_fermi_level_per_eV_per_atom": 0.71, "mean_states_per_eV_per_atom_in_ranges_from_the_fermi_level": {"−1.5 to 0 eV": 0.99, "−0.3 to 0 eV": 0.79, "0 to 0.3 eV": 0.89, "0 to 1.5 eV": 0.92}, "shares_at_the_fermi_level_percent": {"Co 3d": 78, "V 3d": 6, "B 2p": 5, "the rest": 11}, "states_at_the_fermi_level_per_eV_per_atom_of_its_element": {"V 3d": 0.66, "Co 3d": 0.76, "B 2p": 0.18}}, "structure": {"cell": {"a": 10.367}, "sites": [["V", "8c", 0.25, 0.25, 0.25], ["Co", "4a", 0, 0, 0], ["Co", "32f", 0.3803, 0.3803, 0.3803], ["Co", "48h", 0, 0.1712, 0.1712], ["B", "24e", 0.2753, 0, 0]], "relaxed_in": "r²SCAN", "starting_structure": "a calculated one from the Materials Project"}, "ground_state": {"method": "r²SCAN", "program": "our DFT code", "energy_above_hull_meV_per_atom": 40, "magnetic_order": "ferrimagnetic"}, "notes_on_the_results": {"notes": ["Within 1.5 eV of the Fermi level the density of states, per eV and atom and averaged over about 0.1 eV, is highest (1.48) at +1.05 eV. It stays above half of that from +0.73 to +1.48 eV. Within 1.5 eV of the Fermi level it is lowest (0.43) at +0.45 eV."]}, "run_times": {"this_property": ["Our DFT code, r²SCAN single point with density of states (29 atoms, 6×6×6 k-mesh, 11×11×11 k-mesh for the density of states, spin-polarised): 98 s on 16 vCPUs (AMD EPYC)."]}}